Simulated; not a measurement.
{"formula": "Ca4Y3ScTe8", "space_group": "R-3m", "property": "Bader charges", "method": {"name": "r²SCAN+rVV10, with Bader's analysis of the density", "program": "our DFT code", "known_error": "In our tests on over 100 crystals, our DFT code's and VASP's mean charges of an element differed by 0.01 e in the median, and by about 0.3 e at most, in perchlorates, where our DFT code's match a calculation with all the electrons."}, "notes": ["A Bader charge is not an oxidation state: in a salt it's usually smaller, and in an alloy it also counts how the atoms share the space.", "Our own script averages the atoms' charges, and gives any maximum of the density on a bond between two like atoms of a non-metal or metalloid to those atoms.", "Electrons between the atoms, as in an electride, count as an atom's unless the density has a maximum there.", "The values leave out spin–orbit coupling."], "caution": "The crystal's structure or ground state is in some doubt; see the notes after the results.", "values": {"mean_charges_e": {"Ca": 1.41, "Y": 1.7, "Sc": 1.54, "Te": -1.54}, "mean_basin_volumes_Å3": {"Ca": 14.5, "Y": 17.2, "Sc": 13.5, "Te": 43.9}}, "structure": {"cell": {"a": 8.696, "c": 21.72}, "sites": [["Ca", "3a", 0, 0, 0], ["Ca", "9e", 0.5, 0, 0], ["Y", "9d", 0.5, 0, 0.5], ["Sc", "3b", 0, 0, 0.5], ["Te", "6c", 0, 0, 0.2489], ["Te", "18h", 0.1634, 0.8366, 0.5806]], "relaxed_in": "r²SCAN+rVV10", "starting_structure": "a calculated one from the Alexandria database"}, "ground_state": {"method": "r²SCAN+rVV10", "program": "our DFT code", "energy_above_hull_meV_per_atom": 41, "magnetic_order": "ferromagnetic", "kind_of_order_is_decided_in_this_method": false}, "notes_on_the_results": {"notes": ["The remaining notes are on the crystal's structure and ground state.", "The magnetic order is undecided, since the lowest states are too close to rank with confidence. DFT often gives a metal weak moments that the real one lacks, so this one's may not be real."]}, "run_times": {"this_property": ["Our DFT code, r²SCAN+rVV10 single point with Bader charges (16 atoms, 8×8×8 k-mesh, spin-polarised): 6.0 min on 16 vCPUs (Intel Xeon)."]}}